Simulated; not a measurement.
{"formula": "Ti5VC5", "space_group": "C2/m", "property": "optical response and colour of a metal", "method": {"name": "r²SCAN", "program": "dft", "known_error": "In our tests on 21 metals, its reflectance near 633 nm missed the measured one by 4 percentage points in the median, but by 19 to 28 in copper, TiN and AuAl₂, and in an earlier test by 38 in VN."}, "notes": ["The spectrum is that of independent particles, without local fields or spin–orbit coupling. The free electrons' damping isn't calculated, but taken as 0.1 eV. The transitions between bands are smeared by 0.1 eV, and their lifetimes, which would smooth peaks and dips, are left out.", "A reflectance is a flat surface's at normal incidence, and the colour is that of its mirror reflection in daylight. They and ε are means over polarisations. The film is free-standing and has that mean ε, and the sunlight is AM1.5G. The sphere is far smaller than the wavelength, and a value for a range is a mean over photon energy.", "The lowest plasmon is taken as the first energy at which ε₁ rises through zero with an ε₂ under 2, or under 5 if that zero is sharp. The strongest peak of energy loss can lie far higher. Over 8 eV ε₁ often grazes zero, so the plasmon can be many eV wide, and another zero could have counted. Its energy hasn't been tested against measurement."], "structure": {"cell": {"a": 9.571, "b": 4.285, "c": 6.08, "beta": 108.56}, "sites": [["Ti", "2a", 0, 0, 0], ["Ti", "4i", 0.323, 0, 0.1719], ["Ti", "4i", 0.3301, 0, 0.6537], ["V", "2c", 0, 0, 0.5], ["C", "2d", 0, 0.5, 0.5], ["C", "4i", 0.1652, 0, 0.3339], ["C", "4i", 0.1649, 0, 0.832]], "relaxed_in": "r²SCAN", "starting_structure": "a calculated one from the Alexandria database"}, "values": {"unscreened_plasma_energy_of_free_electrons_eV": 3.26, "least_unscreened_plasma_energy_over_polarisations_eV": 3.19, "polarisation_of_plasmon_and_onset": "none, as they are those of the mean ε", "lowest_plasmon_eV": 12.24, "interband_onset_eV": null, "reflectance_percent": {"450 nm": 46, "550 nm": 46, "633 nm": 50, "650 nm": 51}, "permittivity_at_633_nm": {"ε1": 2.6, "ε2": 19}, "interband_ε2": {"0.5 eV": 46, "0.75 eV": 30, "1 eV": 27, "1.25 eV": 25, "1.5 eV": 24, "2 eV": 18, "3 eV": 15, "5 eV": 12}, "colour_CIELAB": {"L*": 74, "a*": 2, "b*": 1, "C*": 2}, "sunlight_absorbed_by_an_opaque_piece_percent": 48, "daylight_through_a_10_nm_film_percent": 27, "width_of_hyperbolic_range_eV": 0.0, "absorption_of_a_small_sphere_in_water_um2_per_um3": {"400 to 700 nm": 13, "700 to 1350 nm": 5.2}, "mean_interband_ε2_from_800_to_2500_nm": 28}, "ground_state": {"method": "r²SCAN", "program": "dft", "energy_above_hull_meV_per_atom": 75, "magnetic_order": "none"}, "notes_on_the_results": {"notes": ["The free electrons' plasma energy is 3.26 eV (3.4 at 19° from c, 3.2 along b and 3.2 at 38° from a). The mean ε₁ first rises through zero at 0.82 eV, but with an ε₂ of 30 that is too damped to count as a plasmon. The lowest zero that is sharp, or has little loss, is the plasmon at 12.24 eV.", "The mean ε₂ of the transitions between bands is already over 1 at 0.3 eV, the lowest energy that is looked at, so no onset is given. A clear window, in which it stays under 1 just above the plasmon, is looked for only where the plasmon lies under 5 eV.", "At 633 nm, depending on the polarisation, the reflectance runs from 47 to 53%, a contrast of 7 points by the unrounded values.", "The absorption of a small sphere of it in water has no strong, clear peak between 0.5 and 5 eV, but rises to 40 μm² per μm³ by 5 eV. The sphere's plasmon needs ε₁ near −3.5 and a small ε₂.", "From 4.97 eV to 5.66 eV, ε₁ is negative for one polarisation and positive for another, and that is the widest of several such stretches. But to count as hyperbolic it has to be larger in size than ε₂ in both, and no such range is 0.05 eV wide. Within that stretch it comes nearest at 5.08 eV, where ε is −1.2 + 12i along a and 1.1 + 12i perpendicular to the ab plane."]}, "run_times": {"this_property": ["r²SCAN single point with independent-particle optics (11 atoms, 480 k-points, 70 empty bands): 9.1 min on 16 vCPUs (AMD EPYC)."]}}